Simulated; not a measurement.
{"formula": "MgFe2Al9", "space_group": "P6/mmm", "property": "relaxed structure and formation energy", "method": {"name": "r²SCAN", "program": "dft", "known_error": "On magnetic metals in our tests, it missed measured formation enthalpies by 0.08 eV per atom and volumes by 2% on average. Its competing phases and elements may have used any of our builds. Put on one zero, their energies agreed within 0.13 meV per atom in nine of ten, but about one magnetic run in fifty ended in another state."}, "notes": ["A learned potential took the relaxation's first steps, and DFT finished it. No distortion of lower symmetry was looked for, except any that an order of spins or orbitals brings, so the crystal may be unstable against one.", "The hull is built from a list of measured and predicted phases of these elements, in the same method. Most of those were relaxed by a learned potential and then loosely by DFT, which in a few left the potential's cell as it was.", "In our tests the cohesive energies of 22 transition metals missed by 0.4 eV per atom on average, and a compound carries its elements' errors in proportion.", "The states at the Fermi level are averaged over about 0.1 eV.", "A label such as Al1 counts that element's sites, in the structure's order.", "The formation energy is relative to hcp Mg, ferromagnetic bcc Fe and fcc Al.", "Our list of phases has no other structure of this formula, so none was compared.", "r²SCAN puts the magnetic metals Cr, Fe and Co too low in energy beside many of their compounds, so one that has been made can seem unstable, most of all where that element is among its competing phases. In our tests, the formation energies of CoSb, Co₂P, Zr₂Co, HfCo₂, FeGe, FeSi and Cr₃Si lay about 0.1 to 0.2 eV per atom above measured ones, but those of Pt's alloys with Cr or Fe (CrPt₃, FePt, FePt₃ and Fe₃Pt) lay about as far below.", "r²SCAN can give a metal moments that are too large, or that the real one lacks, and can choose the wrong order."], "structure": {"cell": {"a": 8.236, "c": 3.268}, "sites": [["Mg", "1a", 0, 0, 0], ["Fe", "2c", "1/3", "2/3", 0], ["Al", "3f", 0.5, 0, 0], ["Al", "6m", 0.1987, 0.3974, 0.5]], "relaxed_in": "r²SCAN", "before_relaxation": {"source": "a guess, made by putting other elements into another crystal's structure, and relaxing or resizing it with learned potentials", "space_group": "P6/mmm", "cell": {"a": 8.204, "c": 3.28}, "sites": [["Mg", "1a", 0, 0, 0], ["Fe", "2c", "1/3", "2/3", 0], ["Al", "3f", 0.5, 0, 0], ["Al", "6m", 0.1984, 0.3968, 0.5]]}}, "values": {"formation_energy_eV_per_atom": -0.1, "energy_above_hull_meV_per_atom": 60, "cohesive_energy_eV_per_atom": 3.71, "band_gap_eV": 0.0, "states_at_fermi_level_per_eV_per_atom": 0.31, "unenhanced_sommerfeld_coefficient_mJ_per_K2_per_mol_of_atoms": 0.72, "density_g_per_cm3": 3.28, "volume_Å3_per_atom": 16.0, "magnetic_order": "antiferromagnetic", "kind_of_order_is_decided_in_this_method": true, "net_moment_μB_per_formula_unit": 0.0, "dimensions_of_bonding": 3, "is_polar": false, "nearest_neighbours_Å": {"Fe–Al": 2.38, "Mg–Mg": 3.27}, "neighbours": {"Mg": "2 Mg at 3.27 Å and 12 Al at 3.27 Å", "Fe": "9 Al (3 at 2.38 and 6 at 2.52 Å)", "Al1": "2 Fe at 2.38 Å (180° apart) and 8 Al at 2.73 Å", "Al2": "2 Fe at 2.52 Å, 10 Al (6 at 2.73 to 2.84 and 4 at 3.27 to 3.33 Å) and 2 Mg at 3.27 Å"}, "shortest_distances_of_other_pairs_Å": {"Fe–Fe": 3.27}, "lowest_mixture_of_other_formulas": [{"formula": "Fe4Al13", "space_group": "C2/m", "share_of_atoms": 0.708, "formation_energy_eV_per_atom": -0.221, "structure_is_from": "the Materials Project"}, {"formula": "MgAl2", "space_group": "P6_3/mmc", "share_of_atoms": 0.25, "formation_energy_eV_per_atom": -0.012, "structure_is_from": "the Materials Project"}, {"formula": "Al", "share_of_atoms": 0.042}], "energy_above_that_mixture_meV_per_atom": 60}, "notes_on_the_results": {"notes": ["The relaxed crystal is itself among the listed phases, one built by analogy with a form of BaFe₂Al₉."]}, "run_times": {"relaxation_and_ground_state": ["The learned potential PET-OMat, first guess at the structure, which DFT may not use (12 atoms): 13 s on 4 vCPUs (AMD EPYC).", "r²SCAN single point, 9 runs (12 atoms): from 6 s (275 k-points, light settings) to 15 s (432 k-points, spin-polarised, light settings) on 4 vCPUs (AMD EPYC), summing to 1.7 min.", "r²SCAN single point, 12 runs (spin-polarised, light settings): from 7 s (24 atoms, 150 k-points) to 18 s (48 atoms, 75 k-points) on 16 vCPUs, summing to 2.4 min.", "r²SCAN relaxation, 7 runs (spin-polarised): from 15 s (12 atoms, 540 k-points, 5 steps) to 38 s (24 atoms, 288 k-points, 5 steps) on 16 vCPUs (AMD EPYC), summing to 2.7 min.", "r²SCAN single point with band energies (24 atoms, 288 k-points, bands at 142 k-points, spin-polarised): 26 s on 16 vCPUs (AMD EPYC).", "Together these used 96 vCPU-minutes."]}}